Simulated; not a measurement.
{"formula": "Ca3CoScO6", "space_group": "R-3c", "property": "Seebeck coefficient against doping and temperature", "of": {"carriers": "holes"}, "method": {"name": "Boltzmann equation at a constant relaxation time, on HSE06's bands with spin–orbit coupling", "program": "The DFT code and BoltzTraP2 26.3.1", "known_error": "In our only tests with gaps over 1 eV in r²SCAN, on three oxides and TiCoSb, whose gaps reach 2.2 eV, it fell short of all 14 measured coefficients, typically by a third. Our tests had bands that were fitted to HSE06's levels at fewer k-points."}, "notes": ["Each mass is that of one parabolic band with as many holes and the same conductivity or Seebeck coefficient.", "The values without an axis are for grains of all orientations side by side.", "While one sign of carrier conducts, the coefficient depends on how the relaxation time changes with energy, and not on its length. The second set of values has scattering in proportion to the density of states, which in doped crystals missed measurements by more, nearly always falling short, and sometimes had the wrong sign.", "Doping only moves the Fermi level in the static crystal's bands, which is crude at 10²¹ per cm³. Phonon drag and polarons are left out, and whether the crystal can be so doped or so heated isn't calculated.", "The remaining notes are on the crystal's structure and ground state.", "In a compound of low-spin Fe, Co or Ni without moments, the gap in r²SCAN+U can be too wide as well as too narrow."], "caution": "Some of these results are doubtful; see the notes after them.", "values": {"net_doping_per_cm3": [1e+18, 1e+19, 1e+20, 1e+21], "seebeck_coefficient_microvolt_per_K": {"300 K": [633, 435, 244, 94], "600 K": [750, 552, 356, 178], "900 K": [823, 625, 428, 239]}, "seebeck_coefficient_with_scattering_by_density_of_states_microvolt_per_K": {"300 K": [573, 376, 185, 22], "600 K": [671, 473, 276, 90], "900 K": [737, 539, 341, 149]}, "seebeck_coefficient_by_axis_microvolt_per_K": {"a": {"300 K": [625, 427, 234, 85], "600 K": [744, 546, 351, 176], "900 K": [822, 624, 427, 240]}, "c": {"300 K": [647, 450, 259, 105], "600 K": [759, 561, 364, 181], "900 K": [824, 626, 428, 237]}}, "conductivity_over_relaxation_time_1e18_per_ohm_m_s": {"300 K": [0.0087, 0.087, 0.85, 6.6], "600 K": [0.0054, 0.054, 0.53, 4.3], "900 K": [0.0035, 0.035, 0.34, 3.1]}, "conductivity_over_relaxation_time_by_axis_1e18_per_ohm_m_s": {"a": {"300 K": [0.0083, 0.083, 0.8, 5.6], "600 K": [0.0048, 0.048, 0.46, 3.7], "900 K": [0.003, 0.03, 0.3, 2.7]}, "c": {"300 K": [0.0096, 0.096, 0.95, 8.6], "600 K": [0.0066, 0.066, 0.65, 5.6], "900 K": [0.0043, 0.043, 0.43, 3.9]}}, "fermi_level_below_the_valence_band_top_eV": {"300 K": [-0.13, -0.07, 0.0, 0.1], "600 K": [-0.33, -0.21, -0.09, 0.05], "900 K": [-0.57, -0.39, -0.21, -0.02]}, "conductivity_mass_in_electron_masses": {"300 K": [3.2, 3.2, 3.3, 4.3], "600 K": [5.2, 5.2, 5.4, 6.5], "900 K": [8.1, 8.1, 8.2, 9.2]}, "seebeck_mass_in_electron_masses": {"300 K": [2.9, 3.0, 3.0, 3.3], "600 K": [3.7, 3.7, 3.7, 4.0], "900 K": [4.3, 4.3, 4.3, 4.4]}, "highest_power_factor_over_relaxation_time_1e10_W_per_m_K2_s": {"300 K": 6.4, "600 K": 14, "900 K": 18}, "doping_at_that_power_factor_per_cm3": {"300 K": 4e+20, "600 K": 1e+21, "900 K": 1e+21}, "seebeck_coefficient_at_that_power_factor_microvolt_per_K": {"300 K": 141, "600 K": 178, "900 K": 239}, "gap_of_these_bands_eV": 4.62}, "structure": {"cell": {"a": 9.146, "c": 10.512}, "sites": [["Ca", "18e", 0.3683, 0, 0.25], ["Co", "6b", 0, 0, 0], ["Sc", "6a", 0, 0, 0.25], ["O", "36f", 0.0233, 0.178, 0.3881]], "relaxed_in": "r²SCAN+U (U = 2.3 eV on Co)", "starting_structure": "a calculated one from the Materials Project"}, "ground_state": {"method": "r²SCAN+U", "program": "dft", "energy_above_hull_meV_per_atom": 0, "magnetic_order": "none"}, "notes_on_the_results": {"notes": ["HSE06's levels were calculated at every k-point. A rough fit to them, from r²SCAN's bands, served only to choose the first of those k-points.", "The bands have a gap of 4.62 eV, against a gap of 2.44 eV in r²SCAN with spin–orbit coupling.", "Within 0.3 eV of their top, the valence bands have maxima at Γ (one valley), at the zone-boundary point k = (0.5, 0.5, 0) (3 valleys, 0.18 eV lower) and at a point near k = (0, 0.57, 0.43) (6 valleys, 0.26 eV lower). Here k is in the reciprocal axes of the conventional cell. Valleys with a barrier of under 15 meV between them count as one. Where two bands cross, the interpolation can make the crossing look like a valley.", "The sums count the calculated bands' states within 1.2 eV of the band edges, with BoltzTraP2's limit on the Fermi function's argument (fd._FD_XMAX) set to 60. For the second set, our script finds the mean squared velocity at each energy in bins of 0.005 meV, on up to eight randomly shifted k-meshes.", "BoltzTraP2 interpolated the bands from 64 k-points that symmetry leaves distinct, and misses further points near the edges by about 3 meV. As a check, the sums were repeated with those further points in the interpolation, with other random shifts. That changes the given tables of Seebeck coefficients and conductivities by 5% or less, with a coefficient's size taken as at least 86 μV/K and at most 500.", "The highest power factor is sought among the dopings of 10¹⁷ to 10²¹ per cm³ that give the coefficient the carriers' own sign, and leave the Fermi level within 0.5 eV of the gap. At 600 and 900 K it is still rising at one of those limits."]}, "run_times": {"this_property": ["r²SCAN single point, 2 runs (22 atoms): 11 s (54 k-points) and 16 s (175 k-points) on 4 vCPUs (AMD EPYC).", "r²SCAN single point with band energies (22 atoms, 54 k-points, bands at 36 k-points): 9 s on 16 vCPUs (AMD EPYC).", "r²SCAN single point with band energies, 2 runs (22 atoms, 54 k-points): 11 s (bands at 12 k-points) and 13 s (bands at 10 k-points) on 4 vCPUs (AMD EPYC).", "r²SCAN+SOC single point with band energies, 4 runs (22 atoms, 54 k-points): from 17 s (bands at 6 k-points) to 36 s (bands at 51 k-points) on 16 vCPUs (AMD EPYC), summing to 1.8 min.", "Gaussian-process model of a hybrid's correction to the bands, 5 runs: 1 to 2 s each on 4 vCPUs (AMD EPYC), summing to 7 s.", "HSE06+SOC single point with band energies, 9 runs (22 atoms, 3×3×3 k-mesh, bands at 6 k-points, light settings): 91 s to 2.0 min each on 32 vCPUs (AMD EPYC), summing to 15 min.", "HSE06+SOC single point with band energies, 3 runs (22 atoms, 3×3×3 k-mesh, light settings): from 8.6 min to 11 min (both of those: bands at 34 k-points) on 32 vCPUs (Intel Xeon), summing to 29 min.", "BoltzTraP2, band interpolation and Boltzmann transport, 2 runs (22 atoms, 17 bands): 21 s (92 irreducible k-points) and 25 s (64 irreducible k-points) on 4 vCPUs (AMD EPYC).", "BoltzTraP2, band interpolation and search for valleys (22 atoms, 17 bands, 64 irreducible k-points): 2 s on 4 vCPUs (AMD EPYC).", "Together these used 24 vCPU-hours."]}}